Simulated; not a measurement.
{"formula": "CoGa2O4", "space_group": "Imma", "property": "the electronic and static permittivities, Born charges and optical vibrations at Γ", "method": {"name": "the dielectric response, starting from the crystal as relaxed in r²SCAN", "program": "our DFT code", "run_in": "r²SCAN, with HSE06's ε∞", "as_run": ["Our DFT code calculated the vibrations at Γ and the Born charges in r²SCAN, from the forces and the Berry phases with atoms moved, for the relaxed crystal, in its magnetic order. Perturbation theory here doesn't take that functional with spin, so the electronic permittivity is HSE06's, on the same structure. In our tests HSE06's electronic permittivity was 5% below the measured one in MnO, and 7 to 25% below PBEsol+U's in four oxides."], "by_quantity": ["birefringence: HSE06, on the structure from r²SCAN, of the electrons alone, at long wavelengths; in size", "electronic permittivity: HSE06, on the structure from r²SCAN", "refractive index: HSE06, on the structure from r²SCAN, of the electrons alone, at long wavelengths"], "in_general": "Perturbation theory gives the electronic permittivity and, except in most magnets, the Born charges. Where it can't take the ground state's functional, another stands in. Harmonic vibrations give the ions' part. Against measurements, r²SCAN's electronic permittivity was typically 5% off (HSE06's 2%), at worst 31% high or 66% low, and the top frequency 3%. Across 120 crystals, r²SCAN's static permittivity was typically 4% off below 20, and 21% above. Our DFT code gives the electrons' response and force constants. A repeat uses VASP. Our own scripts take slopes where runs give only forces or Berry phases, impose symmetry and sum rules, find the modes, and apply Gonze and Lee's formulas.", "caveats": ["The real crystal is a cubic spinel with somewhat over half its Co on octahedral sites, mixed with Ga, and the rest on tetrahedral ones. This is an ordered model with all of it on octahedral sites, in Imma, whose a and b axes lie at 45° to the cube's."]}, "notes": ["Our DFT code calculated the vibrations at Γ and the Born charges in r²SCAN, from the forces and the Berry phases with atoms moved, for the relaxed crystal, in its magnetic order. Perturbation theory here doesn't take that functional with spin, so the electronic permittivity is HSE06's, on the same structure. In our tests HSE06's electronic permittivity was 5% below the measured one in MnO, and 7 to 25% below PBEsol+U's in four oxides."], "values": {"electronic_permittivity": "3.9 (in HSE06, on the structure from r²SCAN)", "static_permittivity": 10.4, "refractive_index": "1.975 (in HSE06, on the structure from r²SCAN)", "birefringence": "0.022 (in HSE06, on the structure from r²SCAN)", "lowest_optical_vibration_at_Γ_in_cm⁻¹": "140 (in r²SCAN)", "highest_vibration_at_Γ_without_the_longitudinal_shift_in_cm⁻¹": "709 (in r²SCAN)", "highest_vibration_at_Γ_with_the_longitudinal_shift_in_cm⁻¹": 716}, "structure": {"cell": {"a": 5.771, "b": 5.925, "c": 8.363}, "sites": [["Co", "4c", 0.25, 0.25, 0.25], ["Ga", "4a", 0, 0, 0], ["Ga", "4e", 0, 0.25, 0.6345], ["O", "8h", 0, 0.0052, 0.2351], ["O", "8i", 0.2351, 0.25, 0.9982]], "relaxed_in": "r²SCAN", "starting_structure": "a calculated one from the Alexandria database"}, "notes_on_the_results": {"notes": ["Electronic permittivity ε∞, with the ions held: 3.87 along a, 3.96 along b and 3.88 along c, with a mean of 3.90. Well below the gap and above the vibrations, the mean gives a refractive index of 1.975, and the birefringence is 0.022.", "Born charges in e, as means over directions: Co +2.07 (principal values +1.78, +2.20 and +2.24), Ga1 +3.26, Ga2 +3.07, O1 −2.08 (principal values −2.50, −1.92 and −1.81), O2 −2.12 (principal values −2.63, −1.96 and −1.78).", "Static permittivity, with the ions free and the cell held: 11.2 along a, 10.6 along b and 9.39 along c, with a mean of 10.4. Of the 6.51 that the ions add to the mean, 1.50 comes from the vibration at 372 cm⁻¹ (kinetic energy 63% O and 33% Co), 1.44 from that at 386 cm⁻¹ (62% O and 37% Ga) and 1.23 from that at 398 cm⁻¹ (71% O, 17% Co and 12% Ga). The lowest vibration that adds 0.1 or more is at 174 cm⁻¹ (44% Co, 44% Ga and 12% O), and adds 0.11. The polar vibrations' mean frequency, weighted by what each adds and taken over inverse squares, is 336 cm⁻¹. That leaves out those under 150 cm⁻¹, which together add only 0.06.", "Optical vibrations at Γ, without the longitudinal shift, run from 140 to 709 cm⁻¹, and number 39. The lowest one's kinetic energy is 71% Co and 22% Ga, and the highest one's 100% O. With the field that a long polar wave brings, the highest frequency in any direction is 716 cm⁻¹, and that vibration's kinetic energy is 81% O and 15% Ga.", "For comparison, the crystal was relaxed again and calculated wholly in PBEsol, with a U of 3.32 eV on Co. Its volume there is 0.4% larger. That gives a mean electronic permittivity of 4.69 and a static one of 11.4, with the lowest vibration at 136 cm⁻¹."]}, "run_times": {"this_calculation": ["Our DFT code, r²SCAN finite-difference Γ-point phonons with their ground state (28 atoms, 90 k-points, spin-polarised): 77 min on 16 vCPUs (Intel Xeon).", "Our DFT code, r²SCAN single point with Berry-phase polarisation, 16 runs (28 atoms, 245 k-points, spin-polarised): 3.9 to 21 min each on 16 vCPUs, summing to 3.1 h.", "Our DFT code, r²SCAN single point with Berry-phase polarisation, stopped by an error (28 atoms, 245 k-points, spin-polarised): 4.5 min on 16 vCPUs (AMD EPYC).", "Our DFT code, HSE06 single point (28 atoms, 36 k-points, spin-polarised): 11 min on 16 vCPUs (Intel Xeon).", "Our DFT code, HSE06 DFPT permittivity and Born charges with their ground state (28 atoms, 36 k-points, spin-polarised): 52 min on 32 vCPUs (Intel Xeon).", "Our DFT code, PBEsol+U single point, 2 runs (28 atoms, 36 k-points, spin-polarised): 18 to 26 s each on 4 vCPUs (AMD EPYC).", "Our DFT code, PBEsol+U single point (28 atoms, 150 k-points, spin-polarised): 35 s on 16 vCPUs (AMD EPYC).", "Our DFT code, PBEsol+U search for the lowest filling of the orbitals (28 atoms, 8 k-points, spin-polarised, light settings): 70 s on 4 vCPUs (AMD EPYC).", "Our DFT code, PBEsol+U relaxation (28 atoms, 36 k-points, spin-polarised, 6 steps): 46 s on 16 vCPUs (AMD EPYC).", "Our DFT code, PBEsol+U single point with band energies, 2 runs (28 atoms, 150 k-points, spin-polarised): 22 s (bands at 4 k-points) and 30 s (bands at 72 k-points) on 16 vCPUs (AMD EPYC).", "Our DFT code, PBEsol+U DFPT Γ-point phonons, permittivity and Born charges with their ground state (28 atoms, 90 k-points, 360-point k-mesh for the field's response in a reduced basis, spin-polarised): 1.8 h on 16 vCPUs (Intel Xeon).", "Together these used 132 vCPU-hours."]}}